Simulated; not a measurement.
{"formula": "SrCO3", "space_group": "Pnma", "property": "refractive index and optical absorption", "method": {"name": "r²SCAN by independent particles, moved to HSE06's gap, without excitons, local fields, phonons or spin–orbit coupling", "program": "dft", "known_error": "In our tests on 54 crystals with direct gaps over 1.2 eV, it missed the refractive index measured below the gap by 3% on average, while Abbe numbers were about a quarter too high, and absorption near the edge was often only half the measured."}, "notes": ["Local fields, which are strong in a molecule or a molecular ion, would lower the index most along its bonds, and can halve the birefringence, though they hardly changed a carbonate's.", "The onsets share the error of HSE06's gap. In our tests on 19 crystals other than halides to which it gave over 6 eV, HSE06 missed the measured gap, mostly an edge of absorption, by 0.65 eV on average, and was usually too narrow.", "The remaining notes are on the crystal's structure and ground state.", "The gap in r²SCAN is typically 20 to 30% too narrow, by our tests."], "structure": {"cell": {"a": 5.992, "b": 5.115, "c": 8.43}, "sites": [["Sr", "4c", 0.2434, 0.25, 0.0837], ["C", "4c", 0.0868, 0.25, 0.7415], ["O", "4c", 0.0962, 0.25, 0.5892], ["O", "8d", 0.0874, 0.0321, 0.8183]], "relaxed_in": "r²SCAN", "starting_structure": "a measured one from the Crystallography Open Database"}, "values": {"refractive_index_at_long_wavelengths": 1.63, "electronic_permittivity": 2.67, "refractive_index_at_589_nm": 1.65, "refractive_index_at_589_nm_by_polarisation": {"along a": 1.54, "along b": 1.7, "along c": 1.7}, "birefringence_at_long_wavelengths": 0.157, "birefringence_at_589_nm": 0.165, "abbe_number": 70, "onset_of_direct_absorption_at_1_per_μm_eV": 7.36, "onset_above_band_gap_eV": 0.91, "onset_of_direct_absorption_at_10_per_μm_eV": 8.49, "direct_absorption_at_589_nm_per_μm": 0, "efficiency_of_an_ideal_solar_cell_0.5_μm_thick_by_direct_absorption_percent": 0.0}, "measured": ["Measured: refractive index 1.61 (at 589 nm).", "Measured: refractive index 1.62 (aragonite type, average over the principal directions).", "Measured: size of the birefringence 0.148 (strontianite, at 589 nm).", "Measured: size of the birefringence 0.148 (strontianite, at 589 nm, gamma minus alpha)."], "ground_state": {"method": "r²SCAN", "program": "dft", "energy_above_hull_meV_per_atom": 0, "magnetic_order": "none"}, "notes_on_the_results": {"notes": ["Every transition is moved up by 1.31 eV, which makes the least direct gap 6.47 eV, as in HSE06. The band gap in HSE06 is 6.45 eV, and without phonons nothing is absorbed between the two.", "The transition across r²SCAN's least direct gap, at Γ, is forbidden or nearly so: its Kane energy 2|p|²/m is under 0.01 eV. The first transition at that point whose mean Kane energy is 1 eV or more lies 1.59 eV higher.", "Direct absorption that is under 1 per μm, but can still matter in a thick piece, begins at the least direct gap of 6.47 eV.", "Some polarisation reaches 1 per μm at 6.75 eV, and at 8.38 eV all of them do, a spread of 1.64 eV. By axis, it is first reached at 8.38 eV along a, 6.75 eV along b and 7.33 eV along c.", "Up to 13 eV, the mean ε₂, smoothed, has peaks of 6.0 at 9.2 eV and 2.5 at 10.9 eV."]}, "run_times": {"this_property": ["HSE06 single point with band energies (20 atoms, 24 k-points, bands at 1 k-point): 29 s on 16 vCPUs (AMD EPYC).", "r²SCAN single point with independent-particle optics, 2 runs (20 atoms, 72 k-points): 14 s (1 k-point for the optics, 57 empty bands) and 4.5 min (78 empty bands) on 4 vCPUs (AMD EPYC).", "Together these used 27 vCPU-minutes."]}}